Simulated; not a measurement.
{"title": "On CoCl₂(10-14), one Co atom takes 2 acac in exchange for the surface's halide", "sort": "ligand exchange", "process": "A model of a step in thermal atomic layer etching. Materials and reagents are varied systematically, so this pair needn't be a known or workable etch.", "surface": "CoCl₂(10-14). The reacting atom is one of the top Co atoms, chosen for its low coordination. It starts with 5 Cl as neighbours, of which no Cl is terminal.", "notation": "Each energy is that of its equation's right side less the left, so it's negative where energy is released. What isn't in square brackets is a gas. acac is acetylacetonate.", "series": [{"series": "On chlorides, heavier halides and chlorinated surfaces, a metal atom takes 2 acac in exchange for the surface's halide", "what_changes": "the surface", "here": "CoCl₂(10-14)"}, {"series": "On the (10-14) face of a dichloride of the CdCl₂ type, a metal atom takes 2 acac in exchange for the surface's halide", "what_changes": "the compound", "here": "CoCl₂"}, {"series": "On CoCl₂(10-14), one Co atom takes 2 of an anionic ligand in exchange for the surface's halide", "what_changes": "the ligand", "here": "acac"}, {"series": "On CoCl₂(10-14), one Co atom takes one acac after another", "what_changes": "their number", "here": 2}, {"series": "On chlorides, heavier halides and chlorinated surfaces, a metal atom takes as many acac as its valence", "what_changes": "the surface", "here": "CoCl₂(10-14)"}], "method": {"slab": "The slab was cut from the crystal, at r²SCAN+rVV10's lattice, as a stoichiometric and nonpolar one whose ending the learned potential PET-MAD chose. Both its sides were relaxed in r²SCAN+rVV10 before its lowest atoms were held. Its ions start in high spin, all parallel. The searches for lower electronic states keep that order, and no Hubbard U is used. For this record DFT relaxed all but the 18 held atoms of the slab's 72 (Co₂₄Cl₄₈), in a periodic cell of 12.70 by 12.70 Å at 67° (1.49 nm²) that is 27.5 Å high.", "dft": "Plane-wave PAW DFT in our DFT code, with a cutoff of 570 eV (around which the plane waves fade out), the Γ point alone, Gaussian smearing of 0.02 eV and a dipole correction. Each gas is one molecule in a box, at the same cutoff. Structures were converged on r²SCAN+rVV10's own forces, to 0.03 eV/Å unless a doubt says otherwise, by our optimiser, in which a learned potential only chooses the next point. Each energy is then a single point with a search for lower electronic states, magnetic ones included. The values in HSE06-D3(BJ), rev-vdW-DF2, RPBE and ωB97M-V are such single points on r²SCAN+rVV10's structures, and not those methods' own minima or saddles. RPBE has no dispersion term, so can put a state that dispersion binds, as it does a large adsorbed molecule, far too high.", "search": "Each changed surface was searched with the potential PET-MAD-S 1.6, learned from r²SCAN without spin, with D3(BJ) added, in 144 to 480 relaxations from random starts, short hot dynamics, ligands placed anew and hops of anions. That potential was shown Mg in place of Co, and Zn for the reacting atom. The lowest forms were then annealed and ranked again by a second learned potential, for further starts. Only forms in which every ligand is whole and bonded to the reacting atom, and no other metal atom has moved by over 1.6 Å, were counted. Those counts include a deeper search, from new starts and with more moves of anions, for the surface with 2 acac on its Co atom and 2 Cl fewer and the surface without its Co atom and 2 Cl. The vacancy was also searched without the limit on moves, which gained 0.1 eV at most. Molecules' shapes and spins were searched with the learned potential OrbMol-v2. DFT relaxed the lowest one or few of each, and its own lowest is given. A lower form may exist.", "crystal": "The bulk crystal is CoCl₂ in the space group R-3m, relaxed in r²SCAN+rVV10, with a 7×7×7 mesh of k-points. It starts as a ferromagnet, and its largest moment in μB ends at 2.7 in HSE06-D3(BJ), 2.5 in RPBE, 2.5 in rev-vdW-DF2, 2.6 in r²SCAN+rVV10 and 2.7 in ωB97M-V."}, "known_errors": ["This sort missed our check against the temperatures at which chlorosilanes and TiCl₄ begin to etch fluoride powders, which tests only an order. Over 17 cases, the energy of an atom's whole removal from one flat face in r²SCAN+rVV10 put 28 of 38 like pairs (74%) in the measured order, where the mark was 75% and chance gives 50%. Those cases rest on seven slabs, and no other ligand or sort of surface was tested.", "A search with twice the effort and another seed led DFT to a form of one of the changed surfaces over 0.1 eV lower in 11 of 46 repeated cases (by up to 1.33 eV). Those repeats were made without any deeper search. On halides, slabs with 1.5 to 2.1 times the atoms changed 12 cases' energies by 0.076 eV on average (2.1% of their mean size), and by at most 0.22. VASP, on the same structures and where it found the same total moments, changed 26 cases' energies by 0.035 eV on average (1.3% of their mean size), and by at most 0.18. A finer k-mesh changed 24 cases' energies by 0.007 eV on average (0.2% of their mean size), and by at most 0.08.", "With two or more ligands on the atom, one search alone can miss a far lower form. ", "Molecules and crystals passed our check of the changes between like cases, against measured or tabulated enthalpies, which include the vibrations that these energies lack. r²SCAN+rVV10's mean errors, with their shares of the enthalpies' mean size, were 0.17 eV (5%) for 19 sublimations of halides, 0.10 eV (9%) for 13 gaseous dimers and adducts, 0.31 eV (33%) for 9 gas reactions that each exchange two to four F for Cl (half of it from InF₃ alone) and 0.33 eV (35%) for 4 reactions that form gaseous acetylacetonates. In the first two groups its values mostly lie above the enthalpies. On r²SCAN+rVV10's structures the four shares were 4, 8, 50 and 52% in HSE06-D3(BJ); 11, 10, 39 and 46% in rev-vdW-DF2; 43, 42, 41 and 53% in RPBE; 4, 5, 35 and 24% in ωB97M-V.", "Energies are electronic ones, extrapolated to no smearing, with no zero-point, thermal or entropy terms and no spin–orbit coupling. They hold for this slab and coverage, and the slab's size wasn't varied for this case.", "These are differences between minima. No barrier was calculated, nor any decomposition of the ligands, and each gas is the one written molecule, though some would condense or form larger ones."], "values": [{"quantity": "energy to take up the last ligand from its acid", "definition": "[the surface with 1 acac on its Co atom and 1 Cl fewer] + Hacac → [the surface with 2 acac on its Co atom and 2 Cl fewer] + HCl", "eV": {"r²SCAN+rVV10": 0.17, "HSE06-D3(BJ)": 0.35, "rev-vdW-DF2": 0.2, "RPBE": 1.17}, "agreement": "The 3 methods with dispersion agree on the sign, and span 0.18 eV, or 106% of r²SCAN+rVV10's value. RPBE, without dispersion, has the same sign as r²SCAN+rVV10."}, {"quantity": "energy for the atom to leave with its ligands", "definition": "[the surface with 2 acac on its Co atom and 2 Cl fewer] → [the surface without its Co atom and 2 Cl] + Co(acac)₂", "eV": {"r²SCAN+rVV10": 1.9, "HSE06-D3(BJ)": 1.91, "rev-vdW-DF2": 1.3, "RPBE": -1.2}, "agreement": "The 3 methods with dispersion agree on the sign, and span 0.61 eV, or 32% of r²SCAN+rVV10's value. RPBE, without dispersion, has the opposite sign to r²SCAN+rVV10."}, {"quantity": "energy for the atom to leave as its plain halide", "definition": "[the starting surface] → [the surface without its Co atom and 2 Cl] + CoCl₂", "eV": {"r²SCAN+rVV10": 2.85, "HSE06-D3(BJ)": 3.03, "rev-vdW-DF2": 2.12, "RPBE": 0.88, "ωB97M-V": 3.11}, "agreement": "The 4 methods with dispersion agree on the sign, and span 0.99 eV, or 35% of r²SCAN+rVV10's value. RPBE, without dispersion, has the same sign as r²SCAN+rVV10."}, {"quantity": "energy of the whole removal from this site", "definition": "[the starting surface] + 2 Hacac → [the surface without its Co atom and 2 Cl] + Co(acac)₂ + 2 HCl", "eV": {"r²SCAN+rVV10": 2.27, "HSE06-D3(BJ)": 2.57, "rev-vdW-DF2": 1.77, "RPBE": 0.81, "ωB97M-V": 2.56}, "agreement": "The 4 methods with dispersion agree on the sign, and span 0.80 eV, or 35% of r²SCAN+rVV10's value. RPBE, without dispersion, has the same sign as r²SCAN+rVV10."}, {"quantity": "energy of the whole removal from the bulk crystal", "definition": "[one Co atom's share of the bulk crystal] + 2 Hacac → Co(acac)₂ + 2 HCl", "eV": {"r²SCAN+rVV10": 1.73, "HSE06-D3(BJ)": 1.9, "rev-vdW-DF2": 1.54, "RPBE": 0.7, "ωB97M-V": 1.83}, "agreement": "The 4 methods with dispersion agree on the sign, and span 0.36 eV, or 21% of r²SCAN+rVV10's value. RPBE, without dispersion, has the same sign as r²SCAN+rVV10."}], "notes": ["For Co(acac)₂, a form whose total moment is 2 μB smaller lies only 0.16 eV higher in r²SCAN+rVV10. The other methods didn't calculate it.", "In RPBE and rev-vdW-DF2 a slab has next to no gap where r²SCAN+rVV10 gives it one, so those values are less sure.", "HSE06-D3(BJ)'s values are less sure, since the program warned of the starting surface, the surface with 1 acac on its Co atom and 1 Cl fewer, the surface with 2 acac on its Co atom and 2 Cl fewer and the surface without its Co atom and 2 Cl (dispersion reference change).", "D3's coefficients for Co switch near these structures, by a step of about 0.05 eV for each such atom, so HSE06-D3(BJ)'s values, and any that build on them, are less sure."], "states": {"about": "All of these are r²SCAN+rVV10's, unless a key names another method. An atom's number is its place in the cell, and a bonded neighbour is any atom within about 1.3 times the sum of the covalent radii. Atoms' moments are Hirshfeld's. A slab's gap and edges are those of the whole thin slab at its k-points, surface states and underside included, so they aren't the material's own. Where a molecule has no bound empty level, its LUMO is a state of its box. The dipole is the whole cell's, and is positive where its positive end is on top. Numbers differ from state to state. Positions are those of the reacting atom, its ligands and their bonded neighbours, or of the atoms around a vacancy, with the vacuum along +z.", "each": [{"state": "the starting surface", "formula": "Co₂₄Cl₄₈", "bonded_neighbours_Å": {"Co15": "Cl63 2.32, Cl62 2.32, Cl44 2.35, Cl60 2.49, Cl45 2.49"}, "bonds_that_tie_it_to_the_surface_Å": {"Co15": [2.32, 2.32, 2.35, 2.49, 2.49]}, "bader_charges_e": {"Co15": 1.21}, "moments_muB": {"cell": 72.0, "Co15": 2.64, "sizes on the other Co": "2.62 to 2.64"}, "gap_eV": {"r²SCAN+rVV10": 1.56, "HSE06-D3(BJ)": 3.9}, "band_edges_from_the_vacuum_eV": {"r²SCAN+rVV10": {"highest_filled": -6.66, "lowest_empty": -5.1}, "HSE06-D3(BJ)": {"highest_filled": -7.62, "lowest_empty": -3.72}}, "dipole_e_Å": 0.01, "positions_Å": "Co15 14.56 9.95 13.64; Cl44 14.70 9.74 11.30; Cl45 14.06 7.51 13.74; Cl60 17.00 9.46 13.74; Cl62 15.25 12.11 14.14; Cl63 12.31 10.15 14.15"}, {"state": "the surface with 1 acac on its Co atom and 1 Cl fewer", "formula": "Co₂₄C₅H₇O₂Cl₄₇", "other_starts_relaxed_by_dft_lie_higher_by_eV": [0.0, 0.0, 0.0], "bonded_neighbours_Å": {"Co15": "O72 2.04, Cl62 2.33, Cl44 2.35, Cl60 2.46, Cl45 2.50"}, "bonds_that_tie_it_to_the_surface_Å": {"Co15": [2.33, 2.35, 2.46, 2.5]}, "ligands'_bonds_to_metal_atoms_Å": ["acac: O72–Co10 2.13, O72–Co15 2.04, O78–Co10 1.97"], "rise_from_its_starting_place_Å": 0.1, "bader_charges_e": {"Co15": 1.25, "O72": -1.24, "O78": -1.21, "sum over the ligands": -0.63}, "moments_muB": {"cell": 72.0, "Co15": 2.65, "sizes on the other Co": "2.62 to 2.65"}, "gap_eV": {"r²SCAN+rVV10": 1.09, "HSE06-D3(BJ)": 3.47}, "dipole_e_Å": 0.61}, {"state": "the surface with 2 acac on its Co atom and 2 Cl fewer", "formula": "Co₂₄C₁₀H₁₄O₄Cl₄₆", "other_starts_relaxed_by_dft_lie_higher_by_eV": [0.0, 0.0, 0.0], "bonded_neighbours_Å": {"Co15": "O77 1.94, O91 2.05, O85 2.11, Cl45 2.41, Cl60 2.46, Cl44 2.53"}, "bonds_that_tie_it_to_the_surface_Å": {"Co15": [2.41, 2.46, 2.53]}, "ligands'_bonds_to_metal_atoms_Å": ["acac: O71–Co17 1.92, O77–Co15 1.94", "acac: O85–Co10 2.04, O85–Co15 2.11, O91–Co15 2.05"], "rise_from_its_starting_place_Å": 0.4, "bader_charges_e": {"Co15": 1.34, "O71": -1.23, "O77": -1.23, "O85": -1.24, "O91": -1.23, "sum over the ligands": -1.28}, "moments_muB": {"cell": 72.0, "Co15": 2.61, "sizes on the other Co": "2.62 to 2.65"}, "gap_eV": {"r²SCAN+rVV10": 0.78, "HSE06-D3(BJ)": 3.03}, "band_edges_from_the_vacuum_eV": {"r²SCAN+rVV10": {"highest_filled": -5.04, "lowest_empty": -4.26}, "HSE06-D3(BJ)": {"highest_filled": -6.02, "lowest_empty": -2.99}}, "dipole_e_Å": 0.73, "positions_Å": "Co10 17.27 11.74 13.68; Co15 14.78 9.51 14.04; Co17 11.87 7.83 14.04; Cl44 14.76 9.68 11.52; Cl45 14.23 7.18 13.70; Cl60 17.23 9.37 13.82; O71 12.21 7.83 15.93; C72 12.83 7.08 16.76; C73 12.08 5.90 17.29; C74 14.15 7.30 17.19; C75 15.03 8.30 16.76; C76 16.45 8.27 17.26; O77 14.73 9.24 15.96; H78 11.05 6.18 17.49; H79 12.54 5.47 18.18; H80 12.06 5.13 16.51; H81 14.54 6.59 17.91; H82 16.58 7.64 18.13; H83 16.79 9.29 17.48; H84 17.09 7.89 16.45; O85 15.30 11.55 14.19; C86 14.51 12.28 14.92; C87 15.10 13.50 15.54; C88 13.18 11.97 15.19; C89 12.39 10.86 14.83; C90 11.02 10.77 15.40; O91 12.77 9.90 14.07; H92 15.48 14.17 14.77; H93 15.96 13.21 16.16; H94 14.38 14.04 16.15; H95 12.68 12.69 15.83; H96 10.98 9.88 16.04; H97 10.28 10.62 14.61; H98 10.75 11.65 15.98"}, {"state": "Hacac", "formula": "C₅H₈O₂", "bonded_neighbours_Å": {"H1": "O8 1.03"}, "bader_charges_e": {"H1": 0.65, "O8": -1.2}}, {"state": "HCl", "formula": "HCl", "bonded_neighbours_Å": {"H1": "Cl2 1.28"}, "bader_charges_e": {"H1": 0.29, "Cl2": -0.29}}, {"state": "the surface without its Co atom and 2 Cl", "formula": "Co₂₃Cl₄₆", "other_starts_relaxed_by_dft_lie_higher_by_eV": [0.93], "bonded_neighbours_Å": {"Cl43": "Co7 2.34, Co23 2.34", "Cl59": "Co10 2.22, Co23 2.44", "Cl60": "Co16 2.22, Co7 2.44", "Co23": "Cl43 2.34, Cl53 2.43, Cl59 2.44, Cl56 2.50, Cl50 2.50, Cl48 2.52", "Co7": "Cl43 2.34, Cl53 2.43, Cl60 2.44, Cl45 2.50, Cl32 2.51, Cl30 2.52", "Co10": "Cl59 2.22, Cl58 2.27, Cl57 2.29, Cl56 2.29", "Co16": "Cl60 2.22, Cl61 2.27, Cl47 2.29, Cl45 2.29"}, "moments_muB": {"cell": 69.0, "sizes on the other Co": "2.60 to 2.64"}, "gap_eV": {"r²SCAN+rVV10": 1.39, "HSE06-D3(BJ)": 3.7}, "dipole_e_Å": 0.09, "positions_Å": "Co7 14.15 7.48 11.44; Co10 18.08 11.65 13.58; Co16 11.62 7.37 13.58; Co23 16.99 9.37 11.44; Cl43 14.69 9.75 11.33; Cl59 17.01 9.72 13.85; Cl60 13.81 7.60 13.85"}, {"state": "Co(acac)₂", "formula": "CoC₁₀H₁₄O₄", "other_starts_relaxed_by_dft_lie_higher_by_eV": [0.16], "bonded_neighbours_Å": {"Co1": "O16 1.91, O22 1.91, O2 1.91, O8 1.91"}, "bader_charges_e": {"Co1": 1.4, "O2": -1.22, "O8": -1.22, "O16": -1.22, "O22": -1.22}, "moments_muB": {"molecule": 3.0, "Co1": 2.63}, "homo_lumo_gap_eV": {"r²SCAN+rVV10": 2.22, "HSE06-D3(BJ)": 4.46}, "positions_Å": "Co1 9.95 10.79 11.21; O2 8.37 11.64 11.88; C3 8.34 12.24 13.01; C4 7.01 12.84 13.36; C5 9.41 12.37 13.90; C6 10.71 11.86 13.71; C7 11.75 12.09 14.76; O8 11.10 11.20 12.69; H9 7.02 13.34 14.32; H10 6.25 12.05 13.37; H11 6.72 13.55 12.58; H12 9.23 12.90 14.81; H13 11.37 12.65 15.61; H14 12.60 12.61 14.32; H15 12.12 11.12 15.11; O16 9.78 8.93 10.79; C17 10.05 8.46 9.63; C18 9.86 6.98 9.49; C19 10.50 9.21 8.53; C20 10.72 10.59 8.51; C21 11.20 11.24 7.24; O22 10.56 11.38 9.50; H23 10.10 6.62 8.49; H24 8.82 6.73 9.73; H25 10.49 6.46 10.22; H26 10.68 8.66 7.62; H27 12.15 11.74 7.44; H28 10.49 12.01 6.95; H29 11.33 10.53 6.43"}, {"state": "CoCl₂", "formula": "CoCl₂", "bonded_neighbours_Å": {"Co1": "Cl2 2.06, Cl3 2.06"}, "bader_charges_e": {"Co1": 1.06, "Cl3": -0.53}, "moments_muB": {"molecule": 3.0, "Co1": 2.58, "Cl2": 0.21, "Cl3": 0.21}}]}, "run_times": ["r²SCAN+rVV10 relaxation in our DFT code, with the learned potential PET-MAD choosing the steps, 13 runs (69 to 98 atoms): 333 to 1,864 s each on 16 vCPUs (AMD EPYC, Intel Xeon).", "r²SCAN+rVV10 single point in our DFT code, with a search for lower electronic states, 13 runs (69 to 98 atoms): 234 to 1,476 s each on 16 vCPUs (AMD EPYC, Intel Xeon).", "search for low forms with the learned potential PET-MAD and D3(BJ), 7 runs (69 to 98 atoms): 704 to 2,880 s each on 16 vCPUs (AMD EPYC).", "search for low forms with the learned potential PET-MAD and D3(BJ) (72 atoms): 906 s on 32 vCPUs (Intel Xeon).", "rev-vdW-DF2 single point in our DFT code, with a search for lower electronic states, 5 runs (69 to 98 atoms): 100 to 382 s each on 16 vCPUs (AMD EPYC, Intel Xeon).", "RPBE single point in our DFT code, with a search for lower electronic states, 5 runs (69 to 98 atoms): 73 to 249 s each on 16 vCPUs (AMD EPYC, Intel Xeon).", "HSE06-D3(BJ) single point in our DFT code, with a search for lower electronic states, 2 runs (69 to 72 atoms): 38 to 58 s each on one H100.", "ωB97M-V single point in our DFT code, with a search for lower electronic states, 3 runs (69 to 72 atoms): 124 to 126 s each on one H200.", "anneals by molecular dynamics, and relaxations with a learned potential, and not DFT, 4 runs (69 to 98 atoms): 107 to 142 s each on one shared H100.", "HSE06-D3(BJ) single point in our DFT code, with a search for lower electronic states, 3 runs (69 to 98 atoms): 46 to 75 s each on one H200.", "search for a molecule's low forms with the learned potential OrbMol-v2, 4 runs (2 to 29 atoms): 9 to 918 s each on 8 vCPUs (AMD EPYC).", "r²SCAN+rVV10 relaxation of a molecule in our DFT code, with the learned potential OrbMol-v2 choosing the steps, 5 runs (2 to 29 atoms): 13 to 1,839 s each on 16 vCPUs (AMD EPYC).", "r²SCAN+rVV10 single point of a molecule in our DFT code, with a search for lower electronic states, 3 runs (2 to 15 atoms): 37 to 79 s each on 8 vCPUs (AMD EPYC).", "rev-vdW-DF2 single point of a molecule in our DFT code, with a search for lower electronic states, 3 runs (2 to 15 atoms): 21 to 40 s each on 8 vCPUs (AMD EPYC).", "RPBE single point of a molecule in our DFT code, with a search for lower electronic states, 3 runs (2 to 15 atoms): 9 to 25 s each on 8 vCPUs (AMD EPYC).", "HSE06-D3(BJ) single point of a molecule in our DFT code, with a search for lower electronic states, 3 runs (3 to 29 atoms): 13 to 18 s each on one H200.", "ωB97M-V single point of a molecule in our DFT code, with a search for lower electronic states, 3 runs (3 to 29 atoms): 21 to 51 s each on one H200.", "HSE06-D3(BJ) single point of a molecule in our DFT code, with a search for lower electronic states (2 atoms): 17 s on 8 vCPUs (AMD EPYC).", "ωB97M-V single point of a molecule in our DFT code, with a search for lower electronic states (2 atoms): 60 s on 8 vCPUs (AMD EPYC).", "r²SCAN+rVV10 single point of a molecule in our DFT code, with a search for lower electronic states, 2 runs (29 atoms): 130 to 264 s each on 16 vCPUs (AMD EPYC).", "rev-vdW-DF2 single point of a molecule in our DFT code, with a search for lower electronic states (29 atoms): 48 s on 16 vCPUs (AMD EPYC).", "RPBE single point of a molecule in our DFT code, with a search for lower electronic states (29 atoms): 35 s on 16 vCPUs (AMD EPYC).", "r²SCAN+rVV10 single point of the bulk crystal in our DFT code, with a search for lower electronic states (3 atoms): 8 s on 16 vCPUs (AMD EPYC).", "rev-vdW-DF2 single point of the bulk crystal in our DFT code, with a search for lower electronic states (3 atoms): 6 s on 16 vCPUs (AMD EPYC).", "RPBE single point of the bulk crystal in our DFT code, with a search for lower electronic states (3 atoms): 6 s on 16 vCPUs (AMD EPYC).", "HSE06-D3(BJ) single point of the bulk crystal in our DFT code, with a search for lower electronic states (3 atoms): 100 s on 16 vCPUs (AMD EPYC).", "ωB97M-V single point of the bulk crystal in our DFT code, with a search for lower electronic states (3 atoms): 30 s on one H200."]}